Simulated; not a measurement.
{"material": "amorphous Ta₈₂Ba₁₂Ti₆ oxide", "family": "amorphous high-κ oxides", "design": {"base": "Ta", "second": "Ba", "second_percent": 12, "third": "Ti", "third_percent": 6, "fourth": null, "fourth_percent": 0, "nitrogen": 0}, "nominal_atomic_percent": {"Ba": 3.65, "O": 69.6, "Ta": 24.92, "Ti": 1.82}, "method": "One cell of this glass, which learned potentials quenched from the melt and DFT then relaxed. One cell's values scatter about the glass's. Springs kept the hot anions from pairing. So fast a quench leaves more disorder than a real glass has, and the composition may really crystallise or unmix. VASP then calculated the cells in r²SCAN+rVV10 at one k-point, without spin. A cell counts as relaxed if no force is over 0.15 eV/Å. A learned potential proposes how the ions follow a strain or a field, and directions in which it slides are pinned. That can leave one cell's modulus a fifth too high. The moduli are Voigt's averages, an upper bound. Neighbours are counted within 1.32 times the cation's usual distance to its three nearest anions, and their means are over the cations. The mean bond length averages each kind of bond's median. The formation energy is from the elements' crystals and molecules, whose runs had their own cutoff and k-meshes, with no correction. The electrons' responses are plain r²SCAN's. The spectrum is of independent electrons on a finer mesh, with the empty bands raised by HSE06's shift. Tauc's line is fitted where α is 30,000 to 200,000 per cm, and no gap is given where it ends well below the cells' lowest transitions. The index is at 633 nm, from ε∞ in a finite field, with that spectrum's dispersion.", "check_against_measurements": {"summary": "Against measurements on dense films and bulk glasses of oxides and oxynitrides, this method's mean error, and its root-mean-square error in a change, were: density 1% low and 5% (45 cases); Young's modulus 18% low and 21% (29 cases); index 1% high and 3% (34 cases); dielectric constant κ 3% low and 37% (76 cases); Tauc gap 13% low and 23% (31 cases, and 1 with no value). Over amorphous materials of all sorts, they were 1% high and 2% for 50 bond lengths, and 1% high and 13% for 53 coordination numbers. No formation energy or thermal conductivity was compared.", "properties": {"density": {"bar": "met", "least_change_taken_as_resolved": "12%"}, "Young's modulus": {"bar": "missed, with an error in a change of 21% (23% among films), against a bar of 11% and 64% for predicting no change", "least_change_taken_as_resolved": "26%"}, "refractive index": {"bar": "missed, with an error in a change of 4.1% among films, against a bar of 3.5% and 19% for predicting no change", "least_change_taken_as_resolved": "7%"}, "dielectric constant κ": {"bar": "missed, with an error in a change of 37% (45% among films), against a bar of 15% and 90% for predicting no change", "least_change_taken_as_resolved": "57%"}, "Tauc gap": {"bar": "missed, with an error in a change of 23%, against a bar of 9% and 39% for predicting no change", "least_change_taken_as_resolved": "26%"}, "mean bond length": {"bar": "missed, with an error in a change of 2.7% among films, against a bar of 2% and 22% for predicting no change", "least_change_taken_as_resolved": "4%"}, "mean coordination number": {"bar": "missed, with an error in a change of 13% (15% among films), against a bar of 10% and 69% for predicting no change", "least_change_taken_as_resolved": "17%"}}}, "atoms_in_the_cell": {"Ba": 4, "O": 68, "Ta": 24, "Ti": 2}, "density_g_per_cm3": 7.3, "mean_coordination": 6.0, "mean_bond_length_angstrom": 2.128, "formation_energy_ev_per_atom": -3.106, "failures": ["It gave no elastic constants. They came out unstable, which this method's noise can cause."], "structure_from_the_learned_potential": {"cubic_cell_side_angstrom": 11.256, "positions_angstrom": {"Ba": [[4.789, 10.681, 4.125], [4.61, 7.098, 1.937], [4.329, 3.742, 9.305], [7.123, 0.202, 8.271]], "O": [[2.173, 0.252, 0.542], [2.147, 1.83, 9.187], [0.229, 10.227, 10.072], [0.276, 7.612, 5.039], [3.822, 10.932, 9.402], [5.121, 4.538, 0.484], [9.914, 8.295, 0.305], [6.378, 7.352, 11.241], [1.833, 3.907, 11.132], [4.7, 4.161, 5.411], [5.688, 8.183, 4.539], [1.858, 4.753, 5.086], [7.505, 0.504, 2.892], [1.161, 1.604, 2.75], [4.162, 9.3, 0.556], [11.038, 5.32, 1.597], [7.999, 9.805, 0.763], [11.072, 2.037, 10.764], [1.306, 10.18, 7.44], [2.008, 6.616, 2.722], [9.848, 4.54, 10.143], [10.573, 8.034, 8.426], [7.281, 4.387, 6.164], [8.404, 6.98, 10.025], [6.421, 8.156, 8.257], [9.18, 3.335, 1.302], [6.917, 4.995, 8.842], [10.949, 10.568, 1.428], [9.698, 0.906, 4.838], [6.026, 2.002, 5.007], [9.106, 10.101, 9.339], [2.284, 4.015, 2.509], [8.868, 0.771, 0.05], [7.555, 7.491, 6.004], [6.43, 5.779, 3.758], [8.302, 2.075, 6.536], [4.514, 6.429, 9.617], [3.668, 0.433, 6.627], [9.257, 5.665, 7.747], [4.391, 9.213, 6.813], [6.888, 2.273, 0.536], [7.171, 10.889, 5.564], [10.935, 3.791, 3.705], [8.224, 2.632, 9.196], [0.755, 2.128, 5.608], [2.606, 6.497, 0.192], [8.101, 3.355, 3.746], [5.031, 6.178, 6.896], [2.681, 8.534, 8.925], [3.109, 3.409, 7.039], [5.518, 2.234, 7.655], [10.484, 0.632, 7.843], [9.059, 8.738, 3.888], [3.817, 2.086, 0.115], [7.122, 8.019, 2.389], [3.211, 2.095, 4.488], [6.051, 11.136, 10.704], [10.16, 3.488, 7.282], [9.935, 9.722, 6.488], [2.755, 10.097, 2.797], [0.407, 10.393, 4.031], [5.206, 0.521, 1.67], [5.322, 3.362, 2.961], [0.676, 6.306, 9.724], [2.641, 5.724, 7.974], [8.571, 5.975, 1.46], [9.042, 5.991, 3.986], [3.122, 6.913, 5.346]], "Ta": [[10.05, 6.367, 9.248], [4.338, 2.243, 6.242], [1.604, 2.946, 4.089], [1.577, 5.234, 1.28], [5.232, 2.894, 1.184], [10.772, 9.927, 8.313], [10.552, 9.178, 4.864], [1.745, 2.003, 10.866], [9.873, 10.169, 11.168], [5.673, 7.807, 6.411], [8.136, 7.599, 0.782], [10.348, 1.809, 6.449], [7.8, 1.091, 4.726], [7.171, 0.311, 0.982], [6.363, 6.706, 9.435], [8.285, 3.924, 7.671], [9.371, 2.832, 10.778], [9.535, 4.536, 2.779], [1.264, 11.035, 2.381], [4.179, 10.996, 0.106], [2.522, 6.82, 9.514], [7.666, 7.321, 4.114], [3.134, 10.24, 7.823], [6.408, 4.042, 4.44]], "Ti": [[1.66, 6.506, 4.466], [3.378, 5.217, 6.336]]}}, "structure_relaxed_by_dft": {"cubic_cell_side_angstrom": 11.139, "positions_angstrom": {"Ba": [[4.635, 10.66, 4.164], [4.416, 7.182, 2.186], [4.096, 3.738, 9.168], [7.076, 0.159, 8.242]], "O": [[2.25, 0.18, 0.497], [2.125, 1.653, 9.077], [0.309, 10.12, 10.0], [0.172, 7.859, 4.815], [3.999, 10.889, 9.255], [5.471, 4.385, 0.141], [9.836, 7.902, 0.132], [6.165, 7.211, 0.053], [1.842, 3.809, 10.955], [4.562, 4.201, 5.268], [5.669, 8.263, 4.538], [1.727, 4.795, 4.93], [7.525, 0.448, 2.923], [1.173, 1.609, 2.474], [4.161, 9.149, 0.48], [10.815, 5.33, 1.596], [8.065, 9.543, 0.865], [10.939, 1.981, 10.607], [1.271, 10.022, 7.244], [1.774, 6.665, 2.561], [9.663, 4.458, 10.186], [10.843, 7.775, 8.513], [7.242, 4.371, 6.107], [8.171, 6.883, 9.901], [6.271, 8.132, 8.252], [9.21, 3.158, 1.386], [6.797, 4.957, 8.689], [10.97, 10.061, 1.52], [9.573, 0.483, 4.991], [5.932, 2.02, 4.913], [9.063, 9.778, 9.274], [2.145, 4.105, 2.36], [8.953, 0.565, 0.09], [7.485, 7.417, 6.032], [6.371, 5.822, 3.829], [8.277, 2.063, 6.415], [4.327, 6.386, 9.389], [3.496, 0.527, 6.509], [9.262, 5.633, 7.862], [4.283, 9.203, 6.739], [7.092, 2.126, 0.46], [6.942, 10.781, 5.61], [10.797, 3.721, 3.674], [8.121, 2.571, 9.066], [0.718, 2.067, 5.416], [2.797, 6.452, 0.202], [8.015, 3.342, 3.728], [4.842, 6.2, 6.747], [2.618, 8.606, 8.954], [2.945, 3.489, 6.901], [5.36, 2.24, 7.538], [10.431, 0.55, 7.811], [8.879, 8.901, 3.88], [3.883, 2.069, 0.092], [7.008, 7.91, 2.389], [3.16, 2.1, 4.321], [6.163, 10.842, 10.635], [10.116, 3.417, 7.27], [9.722, 9.418, 6.577], [2.802, 9.828, 2.701], [0.617, 10.527, 4.103], [5.278, 0.514, 1.629], [5.341, 3.476, 2.771], [0.691, 6.109, 10.19], [2.356, 5.868, 7.807], [8.29, 5.748, 1.418], [9.021, 6.069, 3.908], [2.955, 6.945, 5.102]], "Ta": [[9.963, 6.3, 9.456], [4.194, 2.326, 6.112], [1.545, 2.958, 3.844], [1.452, 5.311, 1.032], [5.386, 2.843, 1.039], [10.737, 9.68, 8.224], [10.355, 9.471, 4.837], [1.705, 1.909, 10.763], [9.884, 9.858, 11.067], [5.619, 7.806, 6.389], [7.943, 7.419, 0.773], [10.314, 1.748, 6.425], [7.69, 1.043, 4.763], [7.234, 0.178, 1.024], [6.198, 6.619, 9.365], [8.242, 3.952, 7.637], [9.192, 2.685, 10.733], [9.41, 4.51, 2.743], [1.327, 10.831, 2.356], [4.229, 10.852, 0.07], [2.421, 6.853, 9.426], [7.646, 7.364, 4.131], [3.083, 10.242, 7.744], [6.328, 4.058, 4.397]], "Ti": [[1.426, 6.572, 4.296], [3.175, 5.287, 6.168]]}}, "run_times": ["melt and quench on the learned potential PET-MAD-S 1.6 (with VASP's single points, to correct its pressure), 6 runs (96 to 103 atoms): 9,312 to 13,290 s each on 4 vCPUs (AMD EPYC).", "r²SCAN+rVV10 relaxation in VASP, 6 runs (96 to 103 atoms): 699 to 1,979 s each on 16 vCPUs (AMD EPYC, Intel Xeon).", "r²SCAN response to a field in VASP, 4 runs (98 to 103 atoms): 1,443 to 3,608 s each on 16 vCPUs (AMD EPYC, Intel Xeon).", "r²SCAN+rVV10 force constants in VASP, 4 runs (98 to 103 atoms): 608 to 1,206 s each on 16 vCPUs (AMD EPYC, Intel Xeon).", "r²SCAN+rVV10 elastic constants in VASP, 5 runs (96 to 103 atoms): 1,390 to 2,085 s each on 16 vCPUs (AMD EPYC).", "HSE06 levels in VASP, 4 runs (98 to 103 atoms): 268 to 348 s each on 16 vCPUs (AMD EPYC, Intel Xeon).", "r²SCAN optical spectrum in VASP, 4 runs (98 to 103 atoms): 741 to 1,877 s each on 16 vCPUs (AMD EPYC).", "r²SCAN+rVV10 elastic constants in VASP, with no result: 984 s on 16 vCPUs (Intel Xeon)."]}